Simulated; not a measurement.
{"formula": "NaTaOCl4", "space_group": "C2", "property": "one free layer's structure and bands, and the energy to peel it off the crystal", "method": {"name": "r²SCAN+rVV10, with HSE06 for the gap that is marked so", "program": "dft", "known_error": "In our tests its exfoliation energies lay within the wide scatter of measurements for three crystals and 35% under the one measurement for a fourth, the gaps of 11 monolayers were on average a fifth narrower than tunnelling spectra give on a substrate (which itself narrows them), and the ionisation energies of three dichalcogenides were within 0.15 eV of the usual values on a substrate, so that with the narrow gaps their affinities came out 0.4 to 0.6 eV too large, while wide-gap BN's ionisation energy was 1.5 eV too small. Those tests were all without HSE06."}, "notes": ["X lies along the layer's a, and Y along its b.", "The layer's other figures leave out spin–orbit coupling.", "The shortest contact between the crystal's layers is Cl–Cl.", "The layer was relaxed with about 14 Å of vacuum between its images, keeping its symmetry, and wasn't tested for distortions or unstable vibrations. Its cell is converged to about 0.3% by its stress, with any steps made between relaxations in fixed cells.", "The space group and the ground state are the bulk crystal's, as are the sizes of the errors in the later notes, though their warnings about the method hold for the layer too.", "The remaining notes are on the crystal's structure and ground state.", "The gap of a halide in r²SCAN+rVV10 is typically 25 to 35% too narrow, by our tests."], "caution": "Some of these results are doubtful; see the notes after them.", "values": {"exfoliation_energy_meV_per_Å2": 12.6, "exfoliation_energy_meV_per_atom": 47, "layer_band_gap_eV": 3.32, "layer_gap_is_direct": false, "layer_least_direct_gap_eV": 3.43, "layer_valence_top_at": "X", "layer_conduction_bottom_at": "Γ", "layer_band_gap_hse06_eV": 4.19, "layer_band_gap_with_spin_orbit_eV": 3.24, "layer_ionisation_energy_eV": 8.24, "layer_electron_affinity_eV": 4.92, "layer_magnetic_order": "none", "layer_thickness_between_outermost_nuclei_Å": 3.64, "layer_strain_when_freed_percent": {"least": -0.2, "greatest": 0.2}, "layer_spacing_in_the_crystal_Å": 5.94, "shortest_contact_between_layers_Å": 3.61}, "structure": {"free_layer": {"layer_group_in_its_standard_setting": "p211", "cell": {"a": 3.848, "b": 6.813, "gamma": 90.0}, "columns": ["element", "x", "y", "height_Å"], "atoms": [["Na", 0.0003, 0.0, 0.0], ["Ta", 0.4814, 0.5, 0.0], ["O", 0.9995, 0.5, 0.0], ["Cl", 0.508, 0.2785, -1.819], ["Cl", 0.5031, 0.777, -1.49], ["Cl", 0.5031, 0.223, 1.49], ["Cl", 0.508, 0.7215, 1.819]], "relaxed_in": "r²SCAN+rVV10"}, "bulk_crystal": {"cell": {"a": 12.415, "b": 3.842, "c": 6.824, "beta": 106.88}, "sites": [["Na", "2a", 0, 0, 0], ["Ta", "2b", 0, 0.4824, 0.5], ["O", "2b", 0, 0.9986, 0.5], ["Cl", "4c", 0.136, 0.5039, 0.3144], ["Cl", "4c", 0.1427, 0.5049, 0.82]], "relaxed_in": "r²SCAN+rVV10", "starting_structure": "a calculated one, made by putting other elements into a structure from the Materials Project or the Crystallography Open Database and relaxing it with the learned potential PET-OMat"}}, "ground_state": {"method": "r²SCAN+rVV10", "program": "dft", "energy_above_hull_meV_per_atom": 14, "magnetic_order": "none"}, "notes_on_the_results": {"notes": ["Where the edges lie is less sure than the gap, since other valleys may come close.", "In HSE06, by the DFT code, at the same positions and without spin–orbit coupling, the layer's gap is 4.19 eV, indirect by 0.12 eV. The crystal's gap in HSE06 is 4.04 eV.", "In the DFT code's r²SCAN+rVV10, the layer's gap is 3.24 eV with spin–orbit coupling and 3.32 eV without."]}, "run_times": {"this_property": ["r²SCAN+rVV10 single point, 8 runs (7 atoms): from 8 s (120 k-points) to 27 s (24 k-points, cell with vacuum) on 4 vCPUs, summing to 2.2 min.", "r²SCAN+rVV10 relaxation in a fixed cell, 4 runs (7 atoms, 24 k-points, cell with vacuum): from 12 s to 30 s (both of those: 6 steps) on 4 vCPUs, summing to 70 s.", "r²SCAN+rVV10 single point with band energies, 2 runs (7 atoms, bands at 53 k-points, cell with vacuum): 7 s (20 k-points) and 13 s (24 k-points) on 16 vCPUs.", "r²SCAN+rVV10 single point with band energies, 2 runs (7 atoms, bands at 26 k-points, cell with vacuum): 37 s (24 k-points) and 39 s (20 k-points) on 4 vCPUs (Intel Xeon).", "HSE06 single point with band energies, 2 runs (7 atoms, bands at 4 k-points): 12 s (15 k-points, cell with vacuum) and 13 s (36 k-points) on 16 vCPUs (Intel Xeon).", "r²SCAN+rVV10+SOC single point with band energies (7 atoms, 16 k-points, bands at 14 k-points, cell with vacuum): 14 s on 16 vCPUs (Intel Xeon).", "Together these used 34 vCPU-minutes."]}}